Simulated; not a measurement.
{"formula": "Sc6IrSb2", "space_group": "P-62m", "property": "optical response and colour of a metal", "method": {"name": "r²SCAN", "program": "dft", "known_error": "In our tests on 21 metals, its reflectance near 633 nm missed the measured one by 4 percentage points in the median, but by 19 to 28 in copper, TiN and AuAl₂, and in an earlier test by 38 in VN."}, "notes": ["The spectrum is that of independent particles, without local fields or spin–orbit coupling. The free electrons' damping isn't calculated, but taken as 0.1 eV. The transitions between bands are smeared by 0.1 eV, and their lifetimes, which would smooth peaks and dips, are left out.", "A reflectance is a flat surface's at normal incidence, and the colour is that of its mirror reflection in daylight. They and ε are means over polarisations. The film is free-standing and has that mean ε, and the sunlight is AM1.5G. The sphere is far smaller than the wavelength, and a value for a range is a mean over photon energy. The dip is the lowest clear local minimum from 390 to 750 nm, and its place is only rough.", "These are the figures of the magnetic order that is given, and can change much with that order. The plasma energy and colour can be far off if the moments are false.", "The lowest plasmon is taken as the first energy at which ε₁ rises through zero with an ε₂ under 2, or under 5 if that zero is sharp. The strongest peak of energy loss can lie far higher. Over 8 eV ε₁ often grazes zero, so the plasmon can be many eV wide, and another zero could have counted. Its energy hasn't been tested against measurement."], "caution": "The crystal's structure or ground state is in some doubt; see the notes after the results.", "values": {"unscreened_plasma_energy_of_free_electrons_eV": 1.91, "least_unscreened_plasma_energy_over_polarisations_eV": 1.39, "polarisation_of_plasmon_and_onset": "along c", "lowest_plasmon_eV": 14.97, "interband_onset_eV": null, "reflectance_percent": {"450 nm": 36, "550 nm": 36, "633 nm": 43, "650 nm": 45}, "permittivity_at_633_nm": {"ε1": 0.61, "ε2": 11}, "dip_in_reflectance": {"wavelength_nm": 510, "reflectance_percent": 34}, "interband_ε2": {"0.5 eV": 45, "0.75 eV": 32, "1 eV": 26, "1.25 eV": 27, "1.5 eV": 22, "2 eV": 11, "3 eV": 13, "5 eV": 8.4}, "colour_CIELAB": {"L*": 67, "a*": 6, "b*": 1, "C*": 7}, "sunlight_absorbed_by_an_opaque_piece_percent": 52, "daylight_through_a_10_nm_film_percent": 42, "width_of_hyperbolic_range_eV": 0.0, "absorption_of_a_small_sphere_in_water_um2_per_um3": {"400 to 700 nm": 15, "700 to 1350 nm": 6.4}, "mean_interband_ε2_from_800_to_2500_nm": 29}, "structure": {"cell": {"a": 7.682, "c": 3.946}, "sites": [["Sc", "3f", 0.3928, 0, 0], ["Sc", "3g", 0.7611, 0, 0.5], ["Ir", "1a", 0, 0, 0], ["Sb", "2d", "1/3", "2/3", 0.5]], "relaxed_in": "r²SCAN", "starting_structure": "a calculated one, made by putting other elements into a structure from the Materials Project or the Crystallography Open Database and relaxing it with the learned potential PET-OMat"}, "ground_state": {"method": "r²SCAN", "program": "dft", "energy_above_hull_meV_per_atom": 5, "magnetic_order": "ferromagnetic", "kind_of_order_is_decided_in_this_method": false}, "notes_on_the_results": {"notes": ["The free electrons' plasma energy is 1.91 eV (1.4 across c and 2.7 along c). The plasmon is given for light polarised along c, where the crystal conducts best. That polarisation's ε₁ first rises through zero at 0.73 eV, but with an ε₂ of 33 that is too damped to count as a plasmon. The lowest zero that is sharp, or has little loss, is the plasmon at 14.97 eV.", "Up to 8 eV, the mean ε₂ of the transitions between bands has a local peak of 14 at 3.2 eV. For light polarised along c, the ε₂ of the transitions between bands is already over 1 at 0.3 eV, the lowest energy that is looked at, so no onset is given. A clear window, in which it stays under 1 just above the plasmon, is looked for only where the plasmon lies under 5 eV.", "At 633 nm, by axis, ε is 0.21 + 13i across c and 1.4 + 7.8i along c. Depending on the polarisation, it reflects 47% across c and 35% along c, a contrast of 12 points.", "Between 0.5 and 5 eV, a small sphere of it in water absorbs with its most prominent peak at 2.26 eV, where its cross-section for each volume is 18 μm² per μm³ and ε is 1.7 + 9.7i for the polarisation that absorbs most. By 5 eV that cross-section has risen further, to 57. The sphere's plasmon needs ε₁ near −3.5 and a small ε₂.", "From 0.3 eV, the lowest energy that is looked at, to 0.73 eV, ε₁ is negative for one polarisation and positive for another, and that is the widest of several such stretches. But to count as hyperbolic it has to be larger in size than ε₂ in both, and no such range is 0.05 eV wide. Within that stretch it comes nearest at 0.40 eV, where ε is 20 + 54i across c and −19 + 66i along c.", "The remaining notes are on the crystal's structure and ground state.", "The magnetic order is undecided, since the lowest states are too close to rank with confidence. DFT often gives a metal weak moments that the real one lacks, so this one's may not be real."]}, "run_times": {"this_property": ["r²SCAN single point with independent-particle optics (9 atoms, 624 k-points, 93 empty bands, k·p interpolation between the k-points, spin-polarised): 44 min on 4 vCPUs (AMD EPYC)."]}}